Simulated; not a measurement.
{"formula": "SrCa4Mg2", "space_group": "Cmmm", "property": "plasma frequency and Fermi velocity", "method": {"name": "r²SCAN", "program": "The DFT code and BoltzTraP2 26.3.1", "known_error": "In our tests on 28 metals, its plasma frequencies missed the measured ones by 13% in the median and were mostly too high, most of all in the magnets Fe and FeSn, at 1.7 and 2.6 times the measured."}, "notes": ["BoltzTraP2 interpolated the bands from 13072 irreducible k-points. The sums over the Fermi surface are at 300 K, without spin–orbit coupling. The plasma frequency is Drude's, unscreened. All electrons are taken to have one mean free path λ, which isn't calculated. Correlations that make electrons heavier are left out."], "structure": {"cell": {"a": 6.039, "b": 22.669, "c": 4.01}, "sites": [["Sr", "2a", 0, 0, 0], ["Ca", "4i", 0, 0.3046, 0], ["Ca", "4j", 0, 0.1531, 0.5], ["Mg", "4j", 0, 0.4323, 0.5]], "relaxed_in": "r²SCAN", "starting_structure": "a calculated one from the Alexandria database"}, "values": {"plasma_frequency_eV": 3.45, "rms_fermi_velocity_1e5_m_per_s": 3.86, "resistivity_times_mean_free_path_1e-16_ohm_m2": 17.5, "lowest_plasma_frequency_eV": 2.93, "highest_plasma_frequency_eV": 3.77, "resistivity_times_mean_free_path_along_best_axis_1e-16_ohm_m2": 15.1, "resistivity_times_mean_free_path_along_worst_axis_1e-16_ohm_m2": 22.8}, "ground_state": {"method": "r²SCAN", "program": "dft", "energy_above_hull_meV_per_atom": 93, "magnetic_order": "none"}, "notes_on_the_results": {"notes": ["The plasma frequency is 3.77 eV along c, 3.58 along b and 2.93 along a, with a root mean square of 3.45. On their own k-mesh, these sums have 1.20 states per eV and atom at the Fermi level.", "The resistivity times λ is 15.1 × 10⁻¹⁶ Ω m² along c, 16.4 along b and 22.8 along a, with a harmonic mean of 17.5."]}, "run_times": {"this_property": ["r²SCAN single point with band energies (7 atoms, 160 k-points, bands at 63 k-points): 18 s on 4 vCPUs (AMD EPYC).", "r²SCAN single point with band energies, 18 runs (7 atoms, 160 k-points): from 8 s (bands at 144 k-points) to 60 s (bands at 2,614 k-points) on 16 vCPUs (AMD EPYC), summing to 8.2 min.", "BoltzTraP2, band interpolation and Boltzmann transport, 5 runs (7 atoms, 9 bands): from 3 s (144 irreducible k-points) to 38 s (2,394 irreducible k-points) on 4 vCPUs (AMD EPYC), summing to 60 s.", "BoltzTraP2, band interpolation and Boltzmann transport, 2 runs (7 atoms, 9 bands): 2.9 min (6,440 irreducible k-points) and 12 min (13,072 irreducible k-points) on 32 vCPUs.", "Together these used 10 vCPU-hours."]}}